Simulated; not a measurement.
{"formula": "La3Co4Ge4", "space_group": "I-43m", "property": "plasma frequency and Fermi velocity", "method": {"name": "r²SCAN", "program": "The DFT code and BoltzTraP2 26.3.1", "known_error": "In our tests on 28 metals, its plasma frequencies missed the measured ones by 13% in the median and were mostly too high, most of all in the magnets Fe and FeSn, at 1.7 and 2.6 times the measured."}, "notes": ["BoltzTraP2 interpolated the bands from 146 irreducible k-points. The sums over the Fermi surface are at 300 K, without spin–orbit coupling. The plasma frequency is Drude's, unscreened. All electrons are taken to have one mean free path λ, which isn't calculated. Correlations that make electrons heavier are left out.", "These are the figures of the magnetic order that is given, and can change much with that order.", "The remaining notes are on the crystal's structure and ground state.", "r²SCAN puts the magnetic metals Cr, Fe and Co too low in energy beside many of their compounds, so one that has been made can seem unstable, most of all where that element is among its competing phases.", "r²SCAN can give a metal moments that are too large, or that the real one lacks, and can choose the wrong order."], "caution": "The crystal's structure or ground state is in some doubt; see the notes after the results.", "structure": {"cell": {"a": 7.443}, "sites": [["La", "6b", 0, 0.5, 0.5], ["Co", "8c", 0.1285, 0.1285, 0.1285], ["Ge", "8c", 0.3113, 0.3113, 0.3113]], "relaxed_in": "r²SCAN", "starting_structure": "a calculated one from the Alexandria database"}, "values": {"plasma_frequency_eV": 1.84, "rms_fermi_velocity_1e5_m_per_s": 2.39, "resistivity_times_mean_free_path_1e-16_ohm_m2": 36.6}, "ground_state": {"method": "r²SCAN", "program": "dft", "energy_above_hull_meV_per_atom": 40, "magnetic_order": "antiferromagnetic"}, "notes_on_the_results": {"notes": ["On their own k-mesh, these sums have 0.43 states per eV and atom at the Fermi level.", "The remaining notes are on the crystal's structure and ground state.", "Learned potentials relaxed some other structures of this formula and put them higher, and DFT didn't calculate them, so one may still be lower."]}, "run_times": {"this_property": ["r²SCAN single point with band energies, 7 runs (22 atoms, 256 k-points, spin-polarised): from 30 s (bands at 19 k-points) to 6.8 min (bands at 320 k-points) on 16 vCPUs (AMD EPYC), summing to 22 min.", "BoltzTraP2, band interpolation and Boltzmann transport, 4 runs (22 atoms): from 2 s (12 bands, 28 irreducible k-points) to 4 s (16 bands, 146 irreducible k-points) on 4 vCPUs (AMD EPYC), summing to 12 s.", "Together these used 5.8 vCPU-hours."]}}